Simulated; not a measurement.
{"formula": "Ta4Nb4Rh", "space_group": "I4/mmm", "property": "relaxed structure and formation energy", "method": {"name": "r²SCAN", "program": "dft", "known_error": "On alloys and other crystals with few anions or none in our tests, it missed measured formation enthalpies by 0.05 eV per atom and volumes by 1.5% on average. Its competing phases and elements may have used any of our builds. Put on one zero, their energies agreed within 0.13 meV per atom in nine of ten, but about one magnetic run in fifty ended in another state."}, "notes": ["A learned potential took the relaxation's first steps, and DFT finished it. No distortion of lower symmetry was looked for, except any that an order of spins or orbitals brings, so the crystal may be unstable against one.", "The values with spin–orbit coupling rest on a further run, with no atom moved. All the others leave it out.", "The hull is built from a list of measured and predicted phases of these elements, in the same method. Most of those were relaxed by a learned potential and then loosely by DFT, which in a few left the potential's cell as it was.", "In our tests the cohesive energies of 22 transition metals missed by 0.4 eV per atom on average, and a compound carries its elements' errors in proportion.", "The states at the Fermi level are averaged over about 0.1 eV.", "The formation energy is relative to bcc Ta, bcc Nb and fcc Rh.", "Our list of phases has no other structure of this formula, so none was compared."], "structure": {"cell": {"a": 9.745, "c": 3.298}, "sites": [["Ta", "8h", 0.336, 0.336, 0], ["Nb", "8i", 0.3312, 0, 0], ["Rh", "2a", 0, 0, 0]], "relaxed_in": "r²SCAN", "before_relaxation": {"source": "a calculated one from the Alexandria database", "space_group": "I4/mmm", "cell": {"a": 9.781, "c": 3.332}, "sites": [["Ta", "8h", 0.3357, 0.3357, 0], ["Nb", "8i", 0.3314, 0, 0], ["Rh", "2a", 0, 0, 0]]}}, "values": {"formation_energy_eV_per_atom": -0.187, "energy_above_hull_meV_per_atom": 0, "cohesive_energy_eV_per_atom": 7.19, "band_gap_eV": 0.0, "states_at_fermi_level_per_eV_per_atom": 0.85, "unenhanced_sommerfeld_coefficient_mJ_per_K2_per_mol_of_atoms": 2.0, "density_g_per_cm3": 12.71, "volume_Å3_per_atom": 17.4, "magnetic_order": "none", "formation_energy_with_spin_orbit_eV_per_atom": -0.19, "band_gap_with_spin_orbit_eV": 0.0, "states_at_fermi_level_with_spin_orbit_per_eV_per_atom": 0.87, "dimensions_of_bonding": 3, "is_polar": false, "nearest_neighbours_Å": {"Ta–Rh": 2.8, "Ta–Nb": 2.82}, "neighbours": {"Ta": "2 Rh at 2.80 Å, 6 Nb (4 at 2.82 and 2 at 3.27 Å) and 6 Ta (2 at 2.89, 2 at 3.20 and 2 at 3.30 Å)", "Nb": "6 Ta (4 at 2.82 and 2 at 3.27 Å), 7 Nb (4 at 2.85, 1 at 3.29 and 2 at 3.30 Å) and 1 Rh at 3.23 Å", "Rh": "8 Ta at 2.80 Å, 4 Nb at 3.23 Å and 2 Rh at 3.30 Å"}, "lowest_mixture_of_other_formulas": [{"formula": "Ta6NbRh", "space_group": "Amm2", "share_of_atoms": 0.533, "formation_energy_eV_per_atom": -0.191, "structure_is_from": "Alexandria"}, {"formula": "TaNb6Rh", "space_group": "Amm2", "share_of_atoms": 0.244, "formation_energy_eV_per_atom": -0.181, "structure_is_from": "Alexandria"}, {"formula": "TaNb14Rh", "space_group": "P4/mmm", "share_of_atoms": 0.222, "formation_energy_eV_per_atom": -0.093, "structure_is_by_analogy": true}], "energy_above_that_mixture_meV_per_atom": -20}, "notes_on_the_results": {"notes": ["The relaxed crystal is itself among the listed phases, one from Alexandria.", "No lower state came from starting with parallel or opposed spins."]}, "run_times": {"relaxation_and_ground_state": ["The learned potential PET-MAD, first guess at the structure, which DFT may not use (9 atoms): 8 s on 4 vCPUs (Intel Xeon).", "r²SCAN single point, 9 runs (9 atoms): from 9 s (375 k-points, light settings) to 36 s (375 k-points, spin-polarised, light settings) on 4 vCPUs (AMD EPYC), summing to 2.5 min.", "r²SCAN single point, 3 runs (18 atoms, 160 k-points, spin-polarised, light settings): 14 to 38 s each on 16 vCPUs (AMD EPYC), summing to 69 s.", "r²SCAN relaxation, 2 runs (9 atoms): 9 s (648 k-points, 4 steps) and 10 s (375 k-points, 6 steps) on 16 vCPUs (AMD EPYC).", "r²SCAN single point with band energies (9 atoms, 375 k-points, bands at 134 k-points): 11 s on 16 vCPUs (AMD EPYC).", "r²SCAN single point with density of states (9 atoms, 135 k-points, 1,080-point k-mesh for the density of states): 18 s on 4 vCPUs (AMD EPYC).", "r²SCAN+SOC single point with density of states (9 atoms, 135 k-points, 1,080-point k-mesh for the density of states): 23 s on 16 vCPUs (AMD EPYC).", "Together these used 44 vCPU-minutes."]}}